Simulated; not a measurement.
{"formula": "RbMgPO4", "space_group": "Pnma", "property": "effective masses", "method": {"name": "r²SCAN without spin–orbit coupling or phonons, as the bare bands' conductivity masses, averaged over each edge's carriers at 300 K", "program": "The DFT code and BoltzTraP2 26.3.1", "known_error": "In our tests against HSE06 with spin–orbit coupling, r²SCAN's mean masses were 8% off for the electrons of 12 semiconductors and 13% off for the holes of nine, which were mostly too light."}, "notes": ["A carrier's mass is the harmonic mean over directions.", "The distance to the next band is the least at one k-point, among the states within 0.1 eV of the edge.", "The remaining notes are on the crystal's structure and ground state.", "A real form can lie above another if it is made at high pressure or temperature. DFT can also misrank two forms, as r²SCAN puts rutile above anatase, and hcp Co above bcc.", "The gap in r²SCAN is typically 20 to 30% too narrow, by our tests."], "caution": "The crystal's structure or ground state is in some doubt; see the notes after the results.", "values": {"electron_mass_mₑ": 0.52, "electron_masses_by_direction_mₑ": {"along c": 0.51, "along a": 0.51, "along b": 0.52}, "electron_density_of_states_mass_mₑ": 0.51, "effective_density_of_conduction_states_at_300_K_per_cm3": 9.2e+18, "conduction_bottom_at": "Γ", "distance_to_the_next_conduction_band_eV": 1.53, "hole_mass_mₑ": 2.9, "hole_masses_by_direction_mₑ": {"along b": 1.9, "along c": 2.1, "along a": 50}, "hole_density_of_states_mass_mₑ": 5.8, "effective_density_of_valence_states_at_300_K_per_cm3": 3.5e+20, "valence_top_at": "Γ", "distance_to_the_next_valence_band_eV": 0.0}, "structure": {"cell": {"a": 8.652, "b": 5.536, "c": 9.628}, "sites": [["Rb", "4c", 0.0269, 0.25, 0.1825], ["Mg", "4c", 0.33, 0.25, 0.8971], ["P", "4c", 0.2232, 0.25, 0.56], ["O", "4c", 0.0487, 0.25, 0.5812], ["O", "4c", 0.3091, 0.25, 0.6992], ["O", "8d", 0.2262, 0.5247, -0.023]], "relaxed_in": "r²SCAN", "starting_structure": "a calculated one from the Materials Project"}, "ground_state": {"method": "r²SCAN", "program": "dft", "energy_above_hull_meV_per_atom": 13, "magnetic_order": "none"}, "notes_on_the_results": {"notes": ["The remaining notes are on the crystal's structure and ground state.", "The crystal's relaxation moved far from the starting structure.", "The crystal lies 13 meV per atom above another structure of this formula, one from the Materials Project in space group Pna2_1."]}, "run_times": {"this_property": ["r²SCAN single point with band energies, 5 runs (28 atoms, 24 k-points): from 10 s (bands at 30 k-points) to 39 s (bands at 320 k-points) on 16 vCPUs (AMD EPYC), summing to 2.1 min.", "BoltzTraP2, band interpolation and Boltzmann transport (28 atoms, 13 bands, 389 irreducible k-points): 5 s on 4 vCPUs (Intel Xeon).", "Together these used 35 vCPU-minutes."]}}